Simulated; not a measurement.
{"formula": "MnSO4", "space_group": "Pnma", "property": "relaxed structure and formation energy", "method": {"name": "r²SCAN+U (U = 1.7 eV on Mn)", "program": "dft", "known_error": "On oxides and halides with a U in our tests, it missed measured formation enthalpies by 0.03 eV per atom and volumes by 1% on average. Its competing phases and elements may have used any of our builds. Put on one zero, their energies agreed within 0.13 meV per atom in nine of ten, but about one magnetic run in fifty ended in another state."}, "notes": ["A learned potential took the relaxation's first steps, and DFT finished it. No distortion of lower symmetry was looked for, except any that an order of spins or orbitals brings, so the crystal may be unstable against one.", "The hull is built from a list of measured and predicted phases of these elements, in the same method. Most of those were relaxed by a learned potential and then loosely by DFT, which in a few left the potential's cell as it was.", "The energies of the metals with a U, and of O₂, F₂ and Cl₂, each have a shift that is fitted to measured formation enthalpies.", "A label such as O1 counts that element's sites, in the structure's order.", "The formation energy is relative to Mn's fitted energy, orthorhombic S₈ and O₂'s fitted energy.", "In our tests on oxides of divalent Mn or Ni, the gap in r²SCAN with a U was mostly too narrow, by up to 1.8 eV.", "r²SCAN+U can choose the wrong magnetic order, or give one to a crystal that really has none."], "caution": "Some of these results are doubtful; see the notes after them.", "structure": {"cell": {"a": 8.852, "b": 6.98, "c": 4.832}, "sites": [["Mn", "4a", 0, 0, 0], ["S", "4c", 0.1796, 0.25, 0.4838], ["O", "4c", 0.1264, 0.25, 0.7759], ["O", "4c", 0.349, 0.25, 0.4734], ["O", "8d", 0.1272, 0.0747, 0.3469]], "relaxed_in": "r²SCAN+U (U = 1.7 eV on Mn)", "before_relaxation": {"source": "a calculated one from the Open Quantum Materials Database", "space_group": "Pnma", "cell": {"a": 8.81, "b": 6.803, "c": 4.758}, "sites": [["Mn", "4a", 0, 0, 0], ["S", "4c", 0.181, 0.25, 0.4893], ["O", "4c", 0.1325, 0.25, 0.7899], ["O", "4c", 0.3513, 0.25, 0.4673], ["O", "8d", 0.1271, 0.0688, 0.3561]]}}, "values": {"formation_energy_eV_per_atom": -1.845, "energy_above_hull_meV_per_atom": 0, "band_gap_eV": 4.69, "gap_is_direct": false, "least_direct_gap_eV": 4.81, "density_g_per_cm3": 3.36, "volume_Å3_per_atom": 12.44, "magnetic_order": "antiferromagnetic", "kind_of_order_is_decided_in_this_method": true, "net_moment_μB_per_formula_unit": 0.0, "dimensions_of_bonding": 3, "is_polar": false, "nearest_neighbours_Å": {"S–O": 1.47, "Mn–O": 2.09}, "neighbours": {"Mn": "6 O (2 at 2.09, 2 at 2.20 and 2 at 2.34 Å) [MnO₆ octahedron, uneven bonds, angles 74 to 106°]", "S": "4 O (2 at 1.47, 1 at 1.49 and 1 at 1.50 Å)", "O1": "1 S at 1.49 Å and 2 Mn at 2.34 Å", "O2": "1 S at 1.50 Å and 2 Mn at 2.20 Å", "O3": "1 S at 1.47 Å and 1 Mn at 2.09 Å (S–O–Mn 138°)"}, "shortest_distances_of_other_pairs_Å": {"Mn–Mn": 3.49}, "lowest_mixture_of_other_formulas": [{"formula": "MnS2O7", "space_group": "C2", "share_of_atoms": 0.714, "formation_energy_eV_per_atom": -1.643, "structure_is_from": "our own calculations"}, {"formula": "Mn3O4", "space_group": "I4_1/amd", "share_of_atoms": 0.167, "formation_energy_eV_per_atom": -2.061}, {"formula": "MnSO3", "space_group": "R-3", "share_of_atoms": 0.119, "formation_energy_eV_per_atom": -1.684}], "energy_above_that_mixture_meV_per_atom": -128}, "measured": ["Measured on MnSO4 (α, Cmcm): density 3.47 g/cm³ (X-ray density, from lattice constants).", "Measured on MnSO4 (α, Cmcm): density 3.46 g/cm³ (X-ray density, from lattice constants).", "Measured on MnSO4 (Cmcm): formation enthalpy -1064 kJ/mol (298 K).", "Measured on MnSO4 (Cmcm): formation enthalpy -254.6 kcal/mol (298 K, evaluated from literature data).", "Measured on MnSO4 (Cmcm): volume 12.09 Å³/atom (diffraction)."], "notes_on_the_results": {"notes": ["Through its 6 O, Mn shares edges with 2 Mn, and corners with 6 S. Through its 4 O, S shares corners with 6 Mn.", "Another structure of this formula, a measured one (COD 1538523) in space group Cmcm, lies 3 meV per atom below the crystal, which counts as a tie, and its volume is about 2% smaller.", "The relaxed crystal is itself among the listed phases, one built by analogy with a form of FeSO₄.", "In rougher runs, whose k-points may differ, another magnetic order lies only 2.7 meV per Mn above the one that is given, and has a gap in r²SCAN+U that is about 0.4 eV narrower.", "Occupations of the d shells' natural orbitals, out of 1 for each spin, with U = 1.7 eV on Mn: Mn, majority 1.00 × 3, 0.99 × 2 and minority 0.09, 0.06, 0.03, 0.02, 0.01.", "The band gap is indirect, from the zone-boundary point k = (0, 0.5, 0) to Γ. The least direct gap lies at Γ. Here k is in the reciprocal axes of the conventional cell."]}, "run_times": {"relaxation_and_ground_state": ["The learned potential PET-OMat, first guess at the structure, which DFT may not use (24 atoms): 12 s on 4 vCPUs (AMD EPYC).", "r²SCAN+U single point, 6 runs (24 atoms, spin-polarised): from 20 s (36 k-points, light settings) to 69 s (36 k-points) on 4 vCPUs, summing to 4.4 min.", "r²SCAN+U single point, 14 runs (spin-polarised): from 8 s (24 atoms, 36 k-points, light settings) to 39 s (24 atoms, 144 k-points) on 16 vCPUs (AMD EPYC), summing to 3.7 min.", "r²SCAN+U relaxation (24 atoms, 36 k-points, spin-polarised, 6 steps): 15 s on 16 vCPUs (AMD EPYC).", "r²SCAN+U single point with band energies, 2 runs (24 atoms, 144 k-points, spin-polarised): 21 s (bands at 25 k-points) and 26 s (bands at 96 k-points) on 16 vCPUs (AMD EPYC).", "Together these used 94 vCPU-minutes."]}}